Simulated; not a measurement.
{"formula": "FeN", "space_group": "F-43m", "property": "lattice thermal conductivity", "of": {"temperature_K": 300}, "method": {"name": "the phonons' Boltzmann equation with three-phonon, four-phonon and isotope scattering but none by spins, and wave-like tunnelling between branches, on forces from r²SCAN", "program": "The DFT code, phono3py 4.13 and FourPhonon 1.3, with our own scripts for the force constants", "known_error": "In our test of r²SCAN near 300 K on 44 crystals that are bonded in three dimensions, it lay typically 13% above single crystals' measured values and 50% above polycrystals', and one in ten was off by a factor of 2. None of those was a metal or a magnet, or held hydrogen."}, "notes": ["The conductivity is a mean over directions, for the perfect lattice as it is at 0 K, whether or not that survives to this temperature.", "The force constants were fitted to the forces in 54 randomly displaced supercells, without the long-range forces of Born charges, for which the crystal's gap in r²SCAN is too narrow.", "The strongest bonds set the cubic forces' share, which says little of a loosely held atom.", "The carriers' medians are weighted by the heat that each mode carries, and that of the free path needn't be the product of the other two. These medians follow whichever modes still carry the heat, so more scattering can raise them.", "Branches are counted from the lowest at each wavevector.", "The phonons' mesh has 9,261 wavevectors, and a listed mode's share of the heat is that of all its equivalent wavevectors together. The modes nearest Γ also stand for the longer waves that the mesh misses, so their shares, and those of the lowest frequencies, depend on the mesh. The four-phonon rates are sampled at random, so the lifetime and share of a mode that is scattered mostly that way can be far off.", "The grains' walls are taken to scatter every phonon.", "The heat capacity and the diffusivity too are the vibrations' alone.", "Wavevectors q are in the reciprocal axes of the conventional cell.", "The remaining notes are on the crystal's structure and ground state.", "r²SCAN can choose the wrong magnetic order, or give one to a crystal that really has none."], "caution": "Some of these results are doubtful; see the notes after them.", "structure": {"cell": {"a": 4.441}, "sites": [["Fe", "4a", 0, 0, 0], ["N", "4c", 0.25, 0.25, 0.25]], "relaxed_in": "r²SCAN", "starting_structure": "a measured one from the Crystallography Open Database"}, "values": {"conductivity_W_per_m_K": 150, "isotopically_pure_conductivity_W_per_m_K": 150, "conductivity_in_100_nm_grains_W_per_m_K": 38, "frequency_below_which_heat_is_carried_in_100_nm_grains_cm-1": {"50%": 141, "90%": 214}, "percent_of_heat_by_the_lowest_three_branches_in_100_nm_grains": 98, "lattice_thermal_diffusivity_mm2_per_s": 51, "isochoric_heat_capacity_MJ_per_m3_K": 2.87, "heat_carriers": {"median_free_path_nm": 490, "median_speed_km_per_s": 3.6, "median_lifetime_ps": 130, "percent_of_heat_capacity_that_carries_half_the_heat": 1.4}, "frequency_below_which_heat_is_carried_cm-1": {"50%": 85, "90%": 176}, "percent_of_heat_by_frequency_cm-1": {"0 to 60": 19, "60 to 80": 29, "80 to 100": 12, "100 to 120": 9, "120 to 140": 7, "140 to 160": 8, "160 to 180": 6, "180 to 200": 5, "over 200": 4}, "percent_of_heat_by_branch": {"1": 23, "2": 29, "3": 47, "4": 0, "5": 0, "6": 0}, "modes_that_carry_the_most_heat": [{"branch": 3, "at": "q = (1/7, 1/21, 1/21)", "equivalent_wavevectors": 24, "frequency_cm-1": 80, "speed_km_per_s": 6.6, "lifetime_ps": 490, "percent_of_heat": 9.4}, {"branch": 3, "at": "q = (2/21, 2/21, 0)", "equivalent_wavevectors": 12, "frequency_cm-1": 70, "speed_km_per_s": 6.8, "lifetime_ps": 730, "percent_of_heat": 7.8}, {"branch": 3, "at": "q = (2/21, 0, 0)", "equivalent_wavevectors": 6, "frequency_cm-1": 47, "speed_km_per_s": 6.5, "lifetime_ps": 730, "percent_of_heat": 4.4}, {"branch": 3, "at": "q = (1/21, 1/21, 1/21)", "equivalent_wavevectors": 8, "frequency_cm-1": 44, "speed_km_per_s": 7.0, "lifetime_ps": 420, "percent_of_heat": 4.2}, {"branch": 3, "at": "q = (2/21, 2/21, 2/21)", "equivalent_wavevectors": 8, "frequency_cm-1": 86, "speed_km_per_s": 6.8, "lifetime_ps": 350, "percent_of_heat": 2.3}, {"branch": 2, "at": "q = (5/21, 1/7, 1/21)", "equivalent_wavevectors": 48, "frequency_cm-1": 76, "speed_km_per_s": 3.6, "lifetime_ps": 210, "percent_of_heat": 2.2}, {"branch": 3, "at": "q = (1/7, 1/7, 1/21)", "equivalent_wavevectors": 24, "frequency_cm-1": 106, "speed_km_per_s": 6.5, "lifetime_ps": 78, "percent_of_heat": 1.3}, {"branch": 1, "at": "q = (5/21, 1/7, 1/21)", "equivalent_wavevectors": 48, "frequency_cm-1": 63, "speed_km_per_s": 3.1, "lifetime_ps": 180, "percent_of_heat": 1.2}], "heat_capacity_weighted_anharmonic_linewidth_percent_of_frequency": 0.26, "cubic_forces_at_classical_thermal_displacements_percent_of_harmonic": 19, "four_phonon_percent_of_heat_carrying_phonons_scattering": 20, "tunnelling_percent_of_conductivity": 0}, "ground_state": {"method": "r²SCAN", "program": "dft", "energy_above_hull_meV_per_atom": 0, "magnetic_order": "antiferromagnetic"}, "notes_on_the_results": {"notes": ["These force constants put the top of the spectrum at 581 cm⁻¹, where frozen waves give 616, so the fit is doubtful.", "The forces are those of the antiferromagnetic state that was calculated, at 0 K. Its spins then have less symmetry than the crystal, so the fit averages the force constants over their domains, and misses the harmonic forces by 11.9%. Heat that the spins carry is left out, and so is their scattering of phonons. That scattering would lower the lattice's part, above all where the spins are disordered. In our test at 300 K, MnF₂, MnO and MnTe, and NiO and Fe₂O₃ with a U, came out at 0.7 to 1.4 times their measured conductivities, but Cr₂O₃ at 3.4 times.", "The conductivity would be 28% higher without four-phonon scattering, and 1% lower in the relaxation-time approximation.", "Our own correction for the longest sound waves, which phono3py's mesh samples poorly, gives 8% of the conductivity.", "By the fitted force constants, the lowest optical mode at Γ is 527 cm⁻¹, with 80% of its kinetic energy on N and 20% on Fe; and the lowest mode of the waves that double the cell, at L, is 137 cm⁻¹, moving the atoms mostly across the wavevector, with 84% of its kinetic energy on Fe and 16% on N.", "A separate calculation of its harmonic spectrum, by frozen waves, found no imaginary mode at its own wavevectors.", "The remaining notes are on the crystal's structure and ground state.", "Its volume ends 10% larger than in the measured structure from which it began, which is beyond the usual error.", "In its magnetic order, a distortion strains the crystal by up to 0.3%, which is averaged out in the structure that is given.", "Calculated moments can open a gap as narrow as this crystal's in one that is really a metal, as r²SCAN's do in TaSe₂, though a real gap may also be wider."]}, "run_times": {"this_property": ["Drawing of randomly displaced supercells: 1 s on 4 vCPUs (AMD EPYC).", "r²SCAN single point, 58 runs (spin-polarised): from 14 s (24 atoms, 54 k-points) to 2.0 min (40 atoms, 112 k-points) on 16 vCPUs, summing to 38 min.", "phono3py and FourPhonon, phonon Boltzmann transport with three-phonon scattering and randomly sampled four-phonon processes, after a fit of force constants to given forces (2 atoms, 9,261 three-phonon q-points): 1.7 min on 16 vCPUs (AMD EPYC).", "Together these used 10 vCPU-hours."]}}